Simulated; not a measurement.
{"formula": "Cs3K2AgBi2", "space_group": "R-3m", "property": "spin–orbit splittings at the band edges", "method": {"name": "r²SCAN with spin–orbit coupling", "program": "dft", "known_error": "In our tests on 11 semiconductors with no atom heavier than tellurium, r²SCAN's split-off energies were typically 5% under the measured ones (in Carrier and Wei, arXiv:cond-mat/0403409), while its gaps are usually too narrow, and its spin splittings have had only one test against measurement (Sakano et al., arXiv:1205.3005)."}, "notes": ["The bands, and so the gap, were made self-consistent with spin–orbit coupling, with no atom moved.", "The crystal has an inversion, which with time reversal keeps every level twofold, so no band's spins are split.", "Coordinates of k are in the reciprocal axes of the conventional cell.", "The remaining notes are on the crystal's structure and ground state.", "With spin–orbit coupling a gap in r²SCAN+rVV10 is usually too narrow, so it needn't be nearer the real one than the gap without."], "caution": "The crystal's structure or ground state is in some doubt; see the notes after the results.", "values": {"r²SCAN_gap_without_the_coupling_eV": 1.07, "r²SCAN_gap_with_the_coupling_eV": 0.66, "valence_top_at": "zone-boundary point k = (0, 0, 1.5)", "conduction_bottom_at": "Γ", "valence_spin_splitting_meV": 0, "valence_spin_splitting_coefficient_α_eV_Å": 0, "conduction_spin_splitting_meV": 0, "conduction_spin_splitting_coefficient_α_eV_Å": 0}, "structure": {"cell": {"a": 6.274, "c": 29.746}, "sites": [["Cs", "3a", 0, 0, 0], ["Cs", "6c", 0, 0, 0.1378], ["K", "6c", 0, 0, 0.2846], ["Ag", "3b", 0, 0, 0.5], ["Bi", "6c", 0, 0, 0.4074]], "relaxed_in": "r²SCAN+rVV10", "starting_structure": "a guess, made by putting other elements into another crystal's structure, and relaxing or resizing it with learned potentials"}, "ground_state": {"method": "r²SCAN+rVV10", "program": "dft", "energy_above_hull_meV_per_atom": 0, "magnetic_order": "none"}, "notes_on_the_results": {"notes": ["Without the coupling, neither edge is a threefold level that lies clear of the other bands, so no split-off energy is given.", "The remaining notes are on the crystal's structure and ground state.", "At its size, the gap in r²SCAN+rVV10 is typically 20 to 40% too narrow, by our tests, and can be under half the real one."]}, "run_times": {"this_property": ["r²SCAN single point, 2 runs (8 atoms): 4 s (32 k-points) and 5 s (108 k-points) on 4 vCPUs (AMD EPYC).", "r²SCAN single point with band energies, 2 runs (8 atoms, 32 k-points): 9 s (bands at 40 k-points) and 13 s (bands at 6 k-points) on 4 vCPUs.", "r²SCAN+SOC single point with band energies (8 atoms, 32 k-points, with a search for the band edges over many further k-points): 9 s on 16 vCPUs (Intel Xeon).", "Together these used 4.5 vCPU-minutes."]}}